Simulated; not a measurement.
{"formula": "Sc2VMoO6", "space_group": "R3", "property": "refractive index and optical absorption", "method": {"name": "r²SCAN+U by independent particles, moved to HSE06's gap, without excitons, local fields, phonons or spin–orbit coupling", "program": "our DFT code", "known_error": "We have no test on magnets, and in our tests on 54 other crystals with direct gaps over 1.2 eV, it missed the refractive index measured below the gap by 3% on average."}, "notes": ["In a magnet one shift for all transitions is crude, and those within an ion's own shell, which colour many such crystals, are missing.", "The onsets share the error of HSE06's gap. In our tests on 44 magnetic insulators of 3d metals, HSE06 missed the measured gap, mostly an edge of absorption, by 0.7 eV on average, and was usually too wide.", "The remaining notes are on the crystal's structure and ground state.", "In r²SCAN+U, our DFT code puts Mo₂O₃, of which our lists have no measured sample, 0.2 eV per Mo below a mixture of Mo and MoO₂, with the metal at its fitted energy. VASP, whose U acts on other orbitals, puts it 0.1 eV above. So the energy of a reaction in which trivalent Mo changes its valence is unsure by a few tenths of an eV per Mo, which can bear on the energy above the hull.", "The gap in r²SCAN+U may be too narrow, but a U on Mo or W can also open a gap in a crystal that is really a metal.", "r²SCAN+U can choose the wrong magnetic order, or give one to a crystal that really has none."], "caution": "Some of these results are doubtful; see the notes after them.", "structure": {"cell": {"a": 5.271, "c": 14.189}, "sites": [["Sc", "3a", 0, 0, 0], ["Sc", "3a", 0, 0, 0.499], ["V", "3a", 0, 0, 0.7058], ["Mo", "3a", 0, 0, 0.2056], ["O", "9b", -0.002, 0.7056, 0.6094], ["O", "9b", 0.033, 0.3512, 0.7732]], "relaxed_in": "r²SCAN+U (U = 1 eV on V and 2.7 eV on Mo)", "starting_structure": "a calculated one from the Alexandria database"}, "values": {"refractive_index_at_long_wavelengths": 2.19, "electronic_permittivity": 4.82, "refractive_index_at_589_nm": 2.28, "refractive_index_at_589_nm_by_polarisation": {"across c": 2.3, "along c": 2.25}, "birefringence_at_long_wavelengths": 0.038, "birefringence_at_589_nm": 0.047, "abbe_number": null, "onset_of_direct_absorption_at_1_per_μm_eV": 2.59, "onset_above_band_gap_eV": 0.01, "onset_of_direct_absorption_at_10_per_μm_eV": 3.14, "direct_absorption_at_589_nm_per_μm": 0, "efficiency_of_an_ideal_solar_cell_0.5_μm_thick_by_direct_absorption_percent": 5.2}, "ground_state": {"method": "r²SCAN+U", "program": "our DFT code", "energy_above_hull_meV_per_atom": 32, "magnetic_order": "antiferromagnetic"}, "notes_on_the_results": {"notes": ["Every transition is moved up by 0.89 eV, which makes the least direct gap 2.59 eV, as in HSE06. That is also its band gap.", "The transition across r²SCAN+U's least direct gap is forbidden or nearly so: its Kane energy 2|p|²/m is under 0.01 eV. No transition at that point up to 3.0 eV higher has a mean Kane energy of 1 eV.", "Some polarisation reaches 1 per μm at 2.59 eV, but from 2.72 to 3.08 eV none does, and only at 3.08 eV do they all. By axis, it is first reached at 2.59 eV across c and 3.08 eV along c. In between, the strongest absorption falls back to 0.00 per μm, at 2.87 eV.", "Up to 10 eV, the mean ε₂, smoothed, has peaks of 2.1 at 3.3 eV, 1.3 at 4.0 eV, 3.0 at 5.1 eV and 6.5 at 7.6 eV.", "The mean index rises by 0.1190 from 656 to 486 nm, for an Abbe number of 10.8, which doesn't count, since the crystal absorbs at or near those wavelengths.", "Sunlight (AM1.5G) offers 5.2 mA/cm² above the band gap of 2.59 eV, of which a film 500 nm thick on a mirror, with no reflection at its front, absorbs 2.5. With only the radiative loss of a perfect absorber with that gap, a film's efficiency would be 5.2%.", "A weaker band lies below the main absorption, and the onset at 1 per μm may be either's.", "HSE06 can hold up moments and open a false gap in a compound of a 4d or 5d metal that is really a metal, as many ruthenates and molybdates are."]}, "run_times": {"this_property": ["Our DFT code, HSE06 single point with band energies (20 atoms, 32 k-points, bands at 3 k-points, spin-polarised): 78 s on 16 vCPUs (AMD EPYC).", "Our DFT code, r²SCAN+U single point with independent-particle optics, 2 runs (20 atoms, 196 k-points, spin-polarised): 51 s (1 k-point for the optics, 68 empty bands) and 19 min (93 empty bands) on 16 vCPUs (AMD EPYC).", "Together these used 5.6 vCPU-hours."]}}